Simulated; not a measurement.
{"formula": "La4SnTe3", "space_group": "I4/mmm", "property": "plasma frequency and Fermi velocity", "method": {"name": "r²SCAN+rVV10", "program": "The DFT code and BoltzTraP2 26.3.1", "known_error": "In our tests on 28 metals, its plasma frequencies missed the measured ones by 13% in the median and were mostly too high, most of all in the magnets Fe and FeSn, at 1.7 and 2.6 times the measured."}, "notes": ["BoltzTraP2 interpolated the bands from 180 irreducible k-points. The sums over the Fermi surface are at 300 K, without spin–orbit coupling. The plasma frequency is Drude's, unscreened. All electrons are taken to have one mean free path λ, which isn't calculated. Correlations that make electrons heavier are left out."], "values": {"plasma_frequency_eV": 3.48, "rms_fermi_velocity_1e5_m_per_s": 5.91, "resistivity_times_mean_free_path_1e-16_ohm_m2": 24.7, "lowest_plasma_frequency_eV": 3.27, "highest_plasma_frequency_eV": 3.58, "resistivity_times_mean_free_path_along_best_axis_1e-16_ohm_m2": 23.6, "resistivity_times_mean_free_path_along_worst_axis_1e-16_ohm_m2": 27.1}, "structure": {"cell": {"a": 6.491, "c": 12.998}, "sites": [["La", "4c", 0, 0.5, 0], ["La", "4e", 0, 0, 0.2458], ["Sn", "2a", 0, 0, 0], ["Te", "2b", 0, 0, 0.5], ["Te", "4d", 0, 0.5, 0.25]], "relaxed_in": "r²SCAN+rVV10", "starting_structure": "a calculated one, made by putting other elements into a structure from the Materials Project or the Crystallography Open Database and relaxing it with the learned potential PET-OMat"}, "ground_state": {"method": "r²SCAN+rVV10", "program": "dft", "energy_above_hull_meV_per_atom": 0, "magnetic_order": "none"}, "notes_on_the_results": {"notes": ["The plasma frequency is 3.58 eV in the ab plane and 3.27 along c, with a root mean square of 3.48. On their own k-mesh, these sums have 0.45 states per eV and atom at the Fermi level.", "The resistivity times λ is 23.6 × 10⁻¹⁶ Ω m² in the ab plane and 27.1 along c, with a harmonic mean of 24.7."]}, "run_times": {"this_property": ["r²SCAN+rVV10 single point with band energies (8 atoms, 200 k-points, bands at 30 k-points): 23 s on 4 vCPUs (AMD EPYC).", "r²SCAN+rVV10 single point with band energies, 4 runs (8 atoms, 200 k-points): from 12 s (bands at 84 k-points) to 27 s (bands at 320 k-points) on 16 vCPUs (AMD EPYC), summing to 77 s.", "BoltzTraP2, band interpolation and Boltzmann transport, 3 runs (8 atoms, 4 bands): from 5 s (180 irreducible k-points) to 7 s (84 irreducible k-points) on 4 vCPUs (Intel Xeon), summing to 18 s.", "Together these used 23 vCPU-minutes."]}}